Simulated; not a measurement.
{"formula": "MgZrPd2", "space_group": "Fm-3m", "property": "relaxed structure and formation energy", "method": {"name": "r²SCAN", "program": "dft", "known_error": "On alloys and other crystals with few anions or none in our tests, it missed measured formation enthalpies by 0.05 eV per atom and volumes by 1.5% on average. Its competing phases and elements may have used any of our builds. Put on one zero, their energies agreed within 0.13 meV per atom in nine of ten, but about one magnetic run in fifty ended in another state."}, "notes": ["A learned potential took the relaxation's first steps, and DFT finished it. No distortion of lower symmetry was looked for, except any that an order of spins or orbitals brings, so the crystal may be unstable against one.", "The hull is built from a list of measured and predicted phases of these elements, in the same method. Most of those were relaxed by a learned potential and then loosely by DFT, which in a few left the potential's cell as it was.", "In our tests the cohesive energies of 22 transition metals missed by 0.4 eV per atom on average, and a compound carries its elements' errors in proportion.", "The states at the Fermi level are averaged over about 0.1 eV.", "The formation energy is relative to hcp Mg, ω-Zr (lower in r²SCAN than its usual form) and fcc Pd (ferromagnetic in r²SCAN, unlike the real metal; the moments lower that metal by about 10 meV per Pd atom).", "Our list of phases has no other structure of this formula, so none was compared.", "The relaxed crystal is itself among the listed phases, one from the Materials Project."], "structure": {"cell": {"a": 6.518}, "sites": [["Mg", "4a", 0, 0, 0], ["Zr", "4b", 0.5, 0.5, 0.5], ["Pd", "8c", 0.25, 0.25, 0.25]], "relaxed_in": "r²SCAN", "before_relaxation": {"source": "a calculated one from the Materials Project", "space_group": "Fm-3m", "cell": {"a": 6.52}, "sites": [["Mg", "4a", 0, 0, 0], ["Zr", "4b", 0.5, 0.5, 0.5], ["Pd", "8c", 0.25, 0.25, 0.25]]}}, "values": {"formation_energy_eV_per_atom": -0.7, "energy_above_hull_meV_per_atom": 0, "cohesive_energy_eV_per_atom": 4.6, "band_gap_eV": 0.0, "states_at_fermi_level_per_eV_per_atom": 0.59, "unenhanced_sommerfeld_coefficient_mJ_per_K2_per_mol_of_atoms": 1.39, "density_g_per_cm3": 7.88, "volume_Å3_per_atom": 17.31, "magnetic_order": "none", "dimensions_of_bonding": 3, "is_polar": false, "nearest_neighbours_Å": {"Mg–Pd": 2.82, "Zr–Pd": 2.82}, "neighbours": {"Mg": "8 Pd at 2.82 Å and 6 Zr at 3.26 Å", "Zr": "8 Pd at 2.82 Å and 6 Mg at 3.26 Å", "Pd": "4 Zr at 2.82 Å, 4 Mg at 2.82 Å and 6 Pd at 3.26 Å"}, "lowest_mixture_of_other_formulas": [{"formula": "MgPd", "space_group": "Pm-3m", "share_of_atoms": 0.5, "formation_energy_eV_per_atom": -0.717, "structure_is_from": "the Materials Project"}, {"formula": "ZrPd", "space_group": "Cmcm", "share_of_atoms": 0.5, "formation_energy_eV_per_atom": -0.68, "structure_is_from": "the Materials Project"}], "energy_above_that_mixture_meV_per_atom": -2}, "notes_on_the_results": {"notes": ["No lower state came from starting with parallel or opposed spins."]}, "run_times": {"relaxation_and_ground_state": ["The learned potential PET-MAD, first guess at the structure, which DFT may not use (4 atoms): 7 s on 4 vCPUs (AMD EPYC).", "r²SCAN single point, 7 runs: from 5 s (4 atoms, 8×8×8 k-mesh, light settings) to 14 s (8 atoms, 256 k-points, spin-polarised, light settings) on 4 vCPUs (AMD EPYC), summing to 59 s.", "r²SCAN relaxation, 2 runs (4 atoms): 9 s (8×8×8 k-mesh, 4 steps) and 12 s (15×15×15 k-mesh, 3 steps) on 4 vCPUs (AMD EPYC).", "r²SCAN single point with band energies (4 atoms, 9×9×9 k-mesh, bands at 108 k-points): 10 s on 4 vCPUs (AMD EPYC).", "Together these used 6.5 vCPU-minutes."]}}